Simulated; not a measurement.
{"formula": "PtGeS4", "space_group": "C2/m", "property": "large polarons", "method": {"name": "r²SCAN+rVV10, by Fröhlich's model and Feynman's solution of it, from the band masses, the Born charges and the vibrations at Γ, with the response to a field in r²SCAN", "program": "dft", "known_error": "In our tests on six simple semiconductors and halides, the electrons' coupling lay within 20% of the value that follows from measurements in five (listed by Devreese, arXiv:cond-mat/0004497) and was half of it in CuCl (whose measured phonon we took from memory), and holes, edges of d or f bands and compounds of Pb, Bi or Po weren't tested."}, "notes": ["Spin–orbit coupling is left out. Where an edge is made of the levels of Pt, other than s levels, it can change that carrier's mass severalfold, and the other values change with the mass.", "Masses are in electron masses, at the polar phonons' energy from each band edge, and α is the Fröhlich coupling. The model leaves out short-range forces, which can trap a carrier whatever its α.", "Here k is in the reciprocal vectors of the cell that is given.", "The remaining notes are on the crystal's structure and ground state.", "The gap in r²SCAN+rVV10 is typically 20 to 30% too narrow, by our tests."], "caution": "Some of these results are doubtful; see the notes after them.", "structure": {"cell": {"a": 11.443, "b": 3.477, "c": 5.988, "beta": 100.33}, "sites": [["Pt", "2a", 0, 0, 0], ["Ge", "2d", 0, 0.5, 0.5], ["S", "4i", 0.1191, 0, 0.3687], ["S", "4i", 0.3859, 0, 0.1257]], "relaxed_in": "r²SCAN+rVV10", "starting_structure": "a calculated one from the Alexandria database"}, "values": {"electron_frohlich_coupling": null, "electron_polaron_binding_meV": null, "electron_polaron_mass_m_e": null, "hole_frohlich_coupling": null, "hole_polaron_binding_meV": null, "hole_polaron_mass_m_e": null, "mean_longitudinal_polar_phonon_meV": 31}, "ground_state": {"method": "r²SCAN+rVV10", "program": "dft", "energy_above_hull_meV_per_atom": 12, "magnetic_order": "none"}, "notes_on_the_results": {"notes": ["ε∞ is 9.49 and ε₀ is 13.7, and 1/ε∞ − 1/ε₀, as a mean over directions, is 0.0296. The longitudinal polar modes that screen most lie between 17 and 42 meV.", "Electrons, at a point near k = (0.56, 0.22, 0.22): the conductivity mass is 0.54, and α uses ⟨√m⟩² = 0.61. Summed over the polar modes, α is 0.48, and with a mean phonon of 31 meV the length √(ħ/2mω) is 14.2 Å. The polaron is bound by 14.9 meV, and its mass is 0.60. With the band's anisotropy, the coupling is taken to add to the polaron's mass as α = 0.58 would in a round band. By direction and band, the masses run from about 0.30 to 1.7 or more, so one mass stands for them only roughly. None of these numbers for the electrons counts as a value, since in r²SCAN+rVV10 another valley at a point near k = (0.24, 0.23, −0.26), or a flat stretch of the band, lies within 0.05 eV of their edge, and the model leaves that out.", "Holes, at the zone-boundary point k = (1, 0, 0): the conductivity mass is 0.56, and α uses ⟨√m⟩² = 0.69. Summed over the polar modes, α is 0.50, and with a mean phonon of 31 meV the length √(ħ/2mω) is 13.3 Å. The polaron is bound by 15.6 meV, and its mass is 0.63. With the band's anisotropy, the coupling is taken to add to the polaron's mass as α = 0.68 would in a round band. By direction and band, the masses run from about 0.26 to 1.9 or more, so one mass stands for them only roughly. None of these numbers for the holes counts as a value, since in r²SCAN+rVV10 another valley at a point near k = (0, 0.12, 0), or a flat stretch of the band, lies within 0.05 eV of their edge, and the model leaves that out.", "With so narrow a calculated gap, ε∞ and a light band's mass can be far off, and the polarons' values with them."]}, "run_times": {"this_property": ["r²SCAN+rVV10 finite-difference Γ-point phonons with their ground state (6 atoms, 128 k-points): 23 s on 16 vCPUs (AMD EPYC).", "r²SCAN DFPT permittivity and Born charges with their ground state (6 atoms, 128 k-points, further k-points of its own for the field's response): 17 s on 16 vCPUs (AMD EPYC).", "r²SCAN+rVV10 single point with band energies (6 atoms, 80 k-points, bands at 393 k-points): 6 s on 16 vCPUs (AMD EPYC).", "r²SCAN+rVV10 single point with band energies, 7 runs (6 atoms, 80 k-points): from 4 s (bands at 30 k-points) to 13 s (bands at 105 k-points) on 4 vCPUs, summing to 50 s.", "Together these used 16 vCPU-minutes."]}}